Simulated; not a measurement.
{"formula": "CoIr", "space_group": "Pmma", "property": "relaxed structure and formation energy", "method": {"name": "r²SCAN", "program": "dft", "known_error": "On magnetic metals in our tests, it missed measured formation enthalpies by 0.08 eV per atom and volumes by 2% on average. Its competing phases and elements may have used any of our builds. Put on one zero, their energies agreed within 0.13 meV per atom in nine of ten, but about one magnetic run in fifty ended in another state."}, "notes": ["A learned potential took the relaxation's first steps, and DFT finished it. No distortion of lower symmetry was looked for, except any that an order of spins or orbitals brings, so the crystal may be unstable against one.", "The values with spin–orbit coupling rest on a further run, with no atom moved and the spins started along c. All the others leave it out.", "The hull is built from a list of measured and predicted phases of these elements, in the same method. Most of those were relaxed by a learned potential and then loosely by DFT, which in a few left the potential's cell as it was.", "In our tests the cohesive energies of 22 transition metals missed by 0.4 eV per atom on average, and a compound carries its elements' errors in proportion.", "The states at the Fermi level are averaged over about 0.1 eV.", "The formation energy is relative to ferromagnetic fcc Co (lower in r²SCAN than its usual form) and fcc Ir.", "r²SCAN puts the magnetic metals Cr, Fe and Co too low in energy beside many of their compounds, so one that has been made can seem unstable, most of all where that element is among its competing phases. In our tests, the formation energies of CoSb, Co₂P, Zr₂Co, HfCo₂, FeGe, FeSi and Cr₃Si lay about 0.1 to 0.2 eV per atom above measured ones, but those of Pt's alloys with Cr or Fe (CrPt₃, FePt, FePt₃ and Fe₃Pt) lay about as far below.", "r²SCAN can give a metal moments that are too large, or that the real one lacks, and can choose the wrong order."], "structure": {"cell": {"a": 4.177, "b": 2.696, "c": 4.488}, "sites": [["Co", "2e", 0.25, 0, 0.1616], ["Ir", "2f", 0.25, 0.5, 0.6789]], "relaxed_in": "r²SCAN", "before_relaxation": {"source": "a calculated one from the Open Quantum Materials Database", "space_group": "Pmma", "cell": {"a": 4.215, "b": 2.687, "c": 4.465}, "sites": [["Co", "2e", 0.25, 0, 0.1656], ["Ir", "2f", 0.25, 0.5, 0.6761]]}}, "values": {"formation_energy_eV_per_atom": 0.039, "energy_above_hull_meV_per_atom": 39, "cohesive_energy_eV_per_atom": 5.89, "band_gap_eV": 0.0, "states_at_fermi_level_per_eV_per_atom": 0.94, "unenhanced_sommerfeld_coefficient_mJ_per_K2_per_mol_of_atoms": 2.22, "density_g_per_cm3": 16.5, "volume_Å3_per_atom": 12.64, "magnetic_order": "antiferromagnetic", "kind_of_order_is_decided_in_this_method": true, "net_moment_μB_per_formula_unit": 0.0, "formation_energy_with_spin_orbit_eV_per_atom": 0.032, "band_gap_with_spin_orbit_eV": 0.0, "states_at_fermi_level_with_spin_orbit_per_eV_per_atom": 0.95, "dimensions_of_bonding": 3, "is_polar": false, "nearest_neighbours_Å": {"Co–Co": 2.54, "Co–Ir": 2.55}, "neighbours": {"Co": "4 Co (2 at 2.54 and 2 at 2.70 Å) and 8 Ir (2 at 2.55, 4 at 2.59 and 2 at 2.68 Å) [anticuboctahedron]", "Ir": "8 Co (2 at 2.55, 4 at 2.59 and 2 at 2.68 Å) and 4 Ir (2 at 2.63 and 2 at 2.70 Å) [anticuboctahedron]"}, "lowest_mixture_of_other_formulas": [{"formula": "Co", "share_of_atoms": 0.5}, {"formula": "Ir", "share_of_atoms": 0.5}], "energy_above_that_mixture_meV_per_atom": 39}, "notes_on_the_results": {"notes": ["Another structure of this formula, one from the Materials Project in space group P-6m2, lies 28 meV per atom below the crystal. That structure has a formation energy of 0.011 eV per atom and 12.9 Å³ per atom, and is listed with 2 atoms in its primitive cell. On its own mesh of k-points, that structure's gap is zero in r²SCAN."]}, "run_times": {"relaxation_and_ground_state": ["The learned potential PET-OMat, first guess at the structure, which DFT may not use (4 atoms): 11 s on 4 vCPUs (AMD EPYC).", "r²SCAN single point, 14 runs: from 6 s (4 atoms, 200 k-points, spin-polarised) to 33 s (8 atoms, 420 k-points, spin-polarised, light settings) on 4 vCPUs (AMD EPYC), summing to 4.0 min.", "r²SCAN single point, 5 runs (8 atoms, spin-polarised): from 9 s (448 k-points, light settings) to 12 s (832 k-points) on 16 vCPUs (AMD EPYC), summing to 50 s.", "r²SCAN relaxation, 5 runs (spin-polarised): from 9 s (4 atoms, 756 k-points, 5 steps) to 27 s (4 atoms, 4,180 k-points, 6 steps) on 16 vCPUs (AMD EPYC), summing to 78 s.", "r²SCAN single point with band energies (8 atoms, 832 k-points, bands at 354 k-points, spin-polarised): 24 s on 16 vCPUs (AMD EPYC).", "r²SCAN single point with density of states (8 atoms, 216 k-points, 1,728-point k-mesh for the density of states, spin-polarised): 16 s on 16 vCPUs (AMD EPYC).", "r²SCAN+SOC single point with density of states (8 atoms, 216 k-points, 1,728-point k-mesh for the density of states): 48 s on 16 vCPUs (AMD EPYC).", "Together these used 74 vCPU-minutes."]}}